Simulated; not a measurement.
{"step": "chain-C6* → CCCCC* + C*", "abbreviations": {"chain-C6": "a chain of bare carbon atoms, C6"}, "face": "Al₃Ti(110)", "about": "Part of a survey of atoms and small clusters of C, B, Si and P, some with N or O, which a precursor or co-reactant might leave in the thermal atomic layer deposition of Al3Ti on itself. The slab was cut from the crystal at rev-vdW-DF2's lattice (a = 3.833, c = 8.610 Å), and is 8.1 Å thick, with its lowest 57% of atoms held and Al outermost. In rev-vdW-DF2 it had the lowest surface energy of 23 endings of 9 low-index faces that aren't polar, each in its smallest cell, at chemical potentials midway between those of the film's equilibria with its two neighbouring solids. In rev-vdW-DF2's tests of this slab with Cl, CO and an adatom, a finer k-mesh than the energies' moved an energy of adsorption by up to 0.03 eV (1.9%), a wider cell (where the site was the same) by 0.007 eV (0.5%), and more held layers by 0.07 eV (4.5%), where the percentages are of those energies' mean size.", "method": "Plane-wave PAW DFT in our DFT code. rev-vdW-DF2 made the structures and vibrations, from starts that learned potentials proposed, and r²SCAN+rVV10, optB88-vdW and RPBE are single points on those structures. optB88-vdW is close kin to rev-vdW-DF2, so their agreement shows little, and RPBE has no dispersion, so it binds large fragments too weakly. A star marks what is adsorbed. Each fragment is alone in its cell on a clean face, where a film that grows is crowded and rough. Energies are electronic, with no zero-point energy unless they say so. The slab is Al66Ti18, with its lowest 48 atoms held, in a cell of 1.40 nm² by 22.5 Å, with a dipole correction. Its k-mesh is 2×2 shifted for structures and 3×3 shifted for energies, which are extrapolated from a Gaussian smearing of 0.2 eV. Each energy had a search for lower electronic states. rev-vdW-DF2's also tested for a magnet, and the other methods have spin only where it found one. Wavenumbers are with the slab held still, so by the reduced mass the stretch of a bond to one of its atoms is too low, by up to about half where that atom is much the lighter. Reactants and products are each at their lowest found, and apart, from runs that aren't among those timed here. Atoms count as bonded within 1.22 times the sum of their covalent radii plus 0.1 Å, and hollows of different stacking aren't told apart.", "search": "The learned potential PET-MAD began 18 scans and 40 guesses with the bonds half made, and refined the lowest, which it also tried at 24 other places. Another learned potential climbed from 32 copies of the lowest tops. DFT tried 4 of the lowest paths, and a lower one may exist. Moves between sites and conformers are taken to be faster than the step. One calculator jumped between all these structures, which is the likely cause of any warning on its trajectory's energy.", "known_errors": ["Against 15 barriers of small molecules on Ru, Rh, Ir and NiAl, derived from measurements (three are those of functionals that match molecular beams, one of them RPBE), the mean absolute error was 0.41 eV (46% of the mean size) in rev-vdW-DF2, 0.50 (55%) in r²SCAN+rVV10, 0.35 (39%) in optB88-vdW and 0.16 (18%) in RPBE. On average rev-vdW-DF2 put the 7 from the gas 0.56 eV (77%) too low, the 5 splittings on the surface 0.29 eV (31%) too low and the 3 recombinations 0.28 eV (22%) too high. In rev-vdW-DF2, 29 differences between them of over 0.2 eV (0.87 on average) were 58% off, and 86% had the right sign. So rev-vdW-DF2 missed our pass mark (0.2 eV and 25%, with differences under 50% off and 85% right in sign). RPBE met it. Trends between faces are barely tested. No measured case had a halogen, a precursor or a large ligand, or was on Mo or a silicide.", "No measured case had B, Si, P, a bare cluster or a C–C scission, and the error in an energy of formation grows with each atom.", "A random 162 steps were searched again on PET-MAD alone, about three times as hard and from another seed. In rev-vdW-DF2 its top was over 0.1 eV lower (about 14% of a typical barrier) in 24, and that much higher in 11. Only 10 of the lower ones were converged saddles that lead to the products, and those were at most 0.5 eV lower.", "As a test of the program alone, VASP made r²SCAN+rVV10 single points on the same structures for 1099 steps of smaller fragments without spin. Its barriers differed from our DFT code's by a mean 0.004 eV (0.6% of their mean size), and by at most 0.03."], "outcome": "The top is a saddle that was converged on DFT's forces, with a negative curvature along its mode. DFT relaxations from its two sides gave the structures before and after it. Those could stop at 0.05 eV/Å, so either may be a shelf and no true minimum.", "top_above_the_reactants_eV": {"rev-vdW-DF2": 1.26, "r²SCAN+rVV10": 1.43, "optB88-vdW": 1.25, "RPBE": 1.35, "range": "0.18 eV, 14% of their mean size (0.18 eV without RPBE)"}, "reaction_energy_eV": {"rev-vdW-DF2": 0.3, "r²SCAN+rVV10": 0.46, "optB88-vdW": 0.26, "RPBE": 0.45, "range": "0.20 eV, 54% of their mean size (0.20 eV without RPBE)", "signs": "agree"}, "rates": {"about": "By transition-state theory, at kT/h over the highest in free energy of the top and the two sides, with no tunnelling, diffusion or count of equivalent paths. Where two fragments meet, a constant is per site, and is to be multiplied by both coverages. The adsorbate's atoms vibrate harmonically on a rigid slab, with imaginary modes and those under 50 cm⁻¹ raised to that, which understates the entropy of what is loosely bound.", "°C": [200, 300, 400], "forward": {"rev-vdW-DF2_zero_point_change_to_the_top_eV": -0.06, "rev-vdW-DF2_prefactor_over_the_top_at_300_°C_per_s": "4.5e+12", "log10_rate_constant_per_s": {"rev-vdW-DF2": [-0.1, 2.1, 3.7], "r²SCAN+rVV10": [-2.0, 0.6, 2.4], "optB88-vdW": [0.0, 2.3, 3.8], "RPBE": [-1.1, 1.3, 3.1], "range": [2.0, 1.7, 1.4], "range_without_RPBE": [2.0, 1.7, 1.4]}}, "backward": {"rev-vdW-DF2_zero_point_change_to_the_top_eV": -0.05, "rev-vdW-DF2_prefactor_over_the_top_at_300_°C_per_s": "1.8e+13", "log10_rate_constant_per_s": {"rev-vdW-DF2": [3.4, 5.2, 6.5], "r²SCAN+rVV10": [3.3, 5.1, 6.4], "optB88-vdW": [3.1, 5.0, 6.3], "RPBE": [4.1, 5.8, 6.9], "range": [1.0, 0.8, 0.6], "range_without_RPBE": [0.3, 0.2, 0.2]}}}, "in_rev-vdW-DF2": {"apart": {"chain-C6*": "C to 2 Al and 1 Ti (×4); C to 1 Al and 1 Ti (×2)", "C*": "C to 3 Al and 1 Ti", "CCCCC*": "C to 2 Al and 1 Ti; C to 1 Al and 1 Ti (×2); C to 2 Al; C to 3 Al and 1 Ti"}, "along_the_path": {"before": {"eV_against_the_top_on_the_structures_mesh": -0.79, "parting_C5–C6_Å": 1.5, "bonded": "C to 3 Al; C to 2 Al and 1 Ti (×2); C to 1 Al and 1 Ti (×2); C to 3 Al and 1 Ti"}, "top": {"eV_against_the_top_on_the_structures_mesh": 0.0, "parting_C5–C6_Å": 2.38, "bonded": "C to 3 Al; C to 2 Al and 1 Ti (×2); C to 1 Al and 1 Ti (×2); C to 3 Al and 1 Ti"}, "after": {"eV_against_the_top_on_the_structures_mesh": -0.08, "parting_C5–C6_Å": 2.83, "bonded": "C to 3 Al; C to 2 Al and 1 Ti (×2); C to 1 Al and 1 Ti (×2); C to 3 Al and 1 Ti"}}, "at_the_top": {"bonds_to_the_slab_Å": {"C1–Al(s)": [1.95, 2.15, 2.25], "C2–Al(s)": [2.16, 2.38], "C2–Ti(s)": [2.5], "C3–Al(s)": [2.0], "C3–Ti(s)": [2.34], "C4–Al(s)": [1.99], "C4–Ti(s)": [2.29], "C5–Al(s)": [1.96, 2.14], "C5–Ti(s)": [2.27], "C6–Al(s)": [1.99, 2.03, 2.13], "C6–Ti(s)": [2.04]}, "own_bonds_Å": {"C1–C2": 1.33, "C2–C3": 1.42, "C3–C4": 1.44, "C4–C5": 1.4}, "bader_charge_e": -6.84, "bader_charges_e": {"C1": -1.28, "C2": -0.74, "C3": -0.7, "C4": -0.71, "C5": -1.25, "C6": -2.15}, "work_function_eV": {"clean": 4.3, "with_it": 4.36}, "d_band_centre_of_the_bonded_atoms_when_clean_eV": 1.23, "largest_move_of_a_slab_atom_Å": 0.41, "wavenumbers_cm-1": "158i 192 283 312 333 362 374 420 451 463 483 526 534 727 891 1114 1276 1537", "structure_Å": "C1 0.00 0.00 0.79; C2 -1.19 0.59 0.71; C3 -2.04 1.72 0.87; C4 -3.47 1.71 0.76; C5 -4.21 0.59 0.35; C6 -6.52 1.10 0.14; Al(s) 0.14 1.03 -1.21; Al(s) 1.34 -1.24 0.11; Al(s) -1.39 -1.43 -0.01; Ti(s) -2.66 1.01 -1.27; Al(s) -1.20 3.41 0.19; Al(s) -4.16 3.50 0.24; Al(s) -5.31 1.00 -1.44; Al(s) -4.09 -1.35 0.14; Ti(s) -7.99 1.04 -1.28; Al(s) -6.78 3.12 0.12; Al(s) -6.79 -1.01 0.12"}}, "run_times": ["a search for a fragment's poses with the learned potential PET-MAD (90 atoms): 662 s on 16 vCPUs (AMD EPYC).", "a search for a step's saddles with the learned potential PET-MAD (90 atoms): 1,239 s on 16 vCPUs (Intel Xeon).", "rev-vdW-DF2 search for a saddle and its ends in our DFT code, with the learned potential PET-MAD choosing the steps, 2 runs (90 atoms): 415 to 646 s each on 16 vCPUs (AMD EPYC, Intel Xeon).", "rev-vdW-DF2 relaxation of a slab in our DFT code (84 atoms): 22 s on 16 vCPUs (AMD EPYC).", "rev-vdW-DF2 single point on a slab in our DFT code, with a search for lower electronic states, 3 runs (84 to 90 atoms): 23 to 360 s each on 16 vCPUs (AMD EPYC, Intel Xeon).", "r²SCAN+rVV10 single point on a slab in our DFT code, with a search for lower electronic states, 2 runs (84 to 90 atoms): 103 to 110 s each on 16 vCPUs (AMD EPYC, Intel Xeon).", "optB88-vdW single point on a slab in our DFT code, with a search for lower electronic states, 2 runs (84 to 90 atoms): 40 to 43 s each on 16 vCPUs (AMD EPYC).", "RPBE single point on a slab in our DFT code, with a search for lower electronic states, 2 runs (84 to 90 atoms): 23 to 31 s each on 16 vCPUs (AMD EPYC).", "searches for saddles and their ends with a learned potential, and not DFT (90 atoms): 27 s on one shared H100.", "rev-vdW-DF2 force constants of an adsorbate by finite differences in our DFT code (90 atoms): 1,185 s on 16 vCPUs (Intel Xeon)."]}